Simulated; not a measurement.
{"formula": "Au8In", "space_group": "I4/mmm", "property": "electric field gradients and quadrupole couplings", "method": {"name": "r²SCAN", "program": "dft", "known_error": "These runs use's own PAW data, which differ from the ground state's."}, "notes": ["The gradients are for atoms at rest. Vzz is the tensor's principal value of largest size. A coupling is the size of eQVzz/h, for the isotope's tabulated quadrupole moment Q (Stone, IAEA, INDC(NDS)-0833, 2021). A site's number counts its element's sites in the structure's order.", "Spin–orbit coupling is left out, which can move the gradients at and beside Au and In. In our tests it moved some heavy elements' by next to nothing, and Bi's in Bi₂Se₃ by over half."], "caution": "Some of these results are doubtful; see the notes after them.", "structure": {"cell": {"a": 8.738, "c": 4.22}, "sites": [["Au", "8h", 0.3334, 0.3334, 0], ["Au", "8i", 0.3335, 0, 0], ["In", "2a", 0, 0, 0]], "relaxed_in": "r²SCAN", "starting_structure": "a calculated one from the Alexandria database"}, "values": {"sites": {"Au1": {"Vzz_1e21_V_per_m2": -5.38, "asymmetry": 0.02, "Vzz_axis": "at right angles to c", "isotope": "197Au", "quadrupole_coupling_size_MHz": 71.2, "highest_NQR_line_MHz": 35.6}, "Au2": {"Vzz_1e21_V_per_m2": 5.26, "asymmetry": 0.18, "Vzz_axis": "at right angles to c (along its bonds to Au and In)", "isotope": "197Au", "quadrupole_coupling_size_MHz": 69.6, "highest_NQR_line_MHz": 35.0}, "In": {"Vzz_1e21_V_per_m2": 0.63, "asymmetry": 0.27, "isotope": "115In", "quadrupole_coupling_size_MHz": 11.9, "highest_NQR_line_MHz": 1.96}}}, "ground_state": {"method": "r²SCAN", "program": "dft", "energy_above_hull_meV_per_atom": 3, "magnetic_order": "none"}, "notes_on_the_results": {"notes": ["At Au1, a coarser mesh of k-points changes the gradient by 6%.", "By Löwdin's projections in the DFT code, Au1's d orbitals hold 9.75 electrons, and dxy + dx²−y² − (dxz + dyz)/2 − dz² is −0.02, with z along the axis of Vzz; Au2's d orbitals hold 9.76 electrons, and dxy + dx²−y² − (dxz + dyz)/2 − dz² is +0.02, with z along the axis of Vzz. These counts move charge from anions to cations, so they compare only between sites with like neighbours, and to about 0.03 electron. A positive imbalance makes Vzz more positive, but uneven p orbitals, which aren't counted, often outweigh it.", "The gradient at Au1 and Au2 is less sure than the known error says. Those of linear gold(I) were 11 to 38% too small, and those of square-planar gold(III) up to 1.9 mm/s off, most of all where the measured one is near zero.", "At In, a coarser mesh of k-points may change the gradient by up to a quarter, or by 0.04 × 10²¹ V/m² where it is small.", "The remaining notes are on the crystal's structure and ground state.", "The crystal's relaxation began in space group C2/m with 9 atoms in the primitive cell, and ended within 0.03 Å of the higher symmetry of space group I4/mmm."]}, "run_times": {"this_property": ["r²SCAN single point with electric field gradients (9 atoms, 2,400 k-points): 46 s on 16 vCPUs (Intel Xeon).", "r²SCAN single point with electric field gradients on a coarser k-mesh as a check (9 atoms, 1,215 k-points): 2.1 min on 4 vCPUs (Intel Xeon).", "r²SCAN single point (9 atoms, 600 k-points): 17 s on 16 vCPUs (AMD EPYC).", "Together these used 25 vCPU-minutes."]}}